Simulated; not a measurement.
{"material": "amorphous Al₆₉Y₃₁ oxide", "family": "silicate glasses and oxynitrides", "design": {"base": "Al", "second": "Y", "second_percent": 31, "third": null, "third_percent": 0, "fourth": null, "fourth_percent": 0, "nitrogen": 0}, "nominal_atomic_percent": {"Al": 27.6, "O": 60.0, "Y": 12.4}, "method": "One cell of this glass, which learned potentials quenched from the melt and DFT then relaxed. One cell's values scatter about the glass's. Springs kept the hot anions from pairing. So fast a quench leaves more disorder than a real glass has, and the composition may really crystallise or unmix. VASP then calculated the cells in r²SCAN+rVV10 at one k-point, without spin. A cell counts as relaxed if no force is over 0.15 eV/Å. A learned potential proposes how the ions follow a strain or a field, and directions in which it slides are pinned. That can leave one cell's modulus a fifth too high. The moduli are Voigt's averages, an upper bound. Neighbours are counted within 1.32 times the cation's usual distance to its three nearest anions, and their means are over the cations. The mean bond length averages each kind of bond's median. The formation energy is from the elements' crystals and molecules, whose runs had their own cutoff and k-meshes, with no correction. The electrons' responses are plain r²SCAN's. The spectrum is of independent electrons on a finer mesh, with the empty bands raised by HSE06's shift. Tauc's line is fitted where α is 30,000 to 200,000 per cm, and no gap is given where it ends well below the cells' lowest transitions. The index is at 633 nm, from ε∞ in a finite field, with that spectrum's dispersion.", "check_against_measurements": {"summary": "Against measurements on dense films and bulk glasses of oxides and oxynitrides, this method's mean error, and its root-mean-square error in a change, were: density 1% low and 5% (45 cases); Young's modulus 18% low and 21% (29 cases); index 1% high and 3% (34 cases); dielectric constant κ 3% low and 37% (76 cases); Tauc gap 13% low and 23% (31 cases, and 1 with no value). Over amorphous materials of all sorts, they were 1% high and 2% for 50 bond lengths, and 1% high and 13% for 53 coordination numbers. No formation energy or thermal conductivity was compared.", "properties": {"density": {"bar": "met", "least_change_taken_as_resolved": "12%"}, "Young's modulus": {"bar": "missed, with an error in a change of 21% (23% among films), against a bar of 11% and 64% for predicting no change", "least_change_taken_as_resolved": "26%"}, "refractive index": {"bar": "missed, with an error in a change of 4.1% among films, against a bar of 3.5% and 19% for predicting no change", "least_change_taken_as_resolved": "7%"}, "dielectric constant κ": {"bar": "missed, with an error in a change of 37% (45% among films), against a bar of 15% and 90% for predicting no change", "least_change_taken_as_resolved": "45%"}, "Tauc gap": {"bar": "missed, with an error in a change of 23%, against a bar of 9% and 39% for predicting no change", "least_change_taken_as_resolved": "26%"}, "mean bond length": {"bar": "missed, with an error in a change of 2.7% among films, against a bar of 2% and 22% for predicting no change", "least_change_taken_as_resolved": "4%"}, "mean coordination number": {"bar": "missed, with an error in a change of 13% (15% among films), against a bar of 10% and 69% for predicting no change", "least_change_taken_as_resolved": "17%"}}}, "atoms_in_the_cell": {"Al": 28, "O": 60, "Y": 12}, "density_g_per_cm3": 3.754, "youngs_modulus_gpa": 107.445, "mean_coordination": 4.9, "mean_bond_length_angstrom": 1.984, "formation_energy_ev_per_atom": -3.407, "bulk_modulus_gpa": 88.739, "shear_modulus_gpa": 41.382, "failures": [], "structure_from_the_learned_potential": {"cubic_cell_side_angstrom": 10.723, "positions_angstrom": {"Al": [[6.066, 6.871, 4.183], [2.283, 5.096, 1.207], [0.158, 3.624, 2.672], [8.274, 7.804, 1.078], [9.723, 4.766, 0.243], [6.605, 5.676, 10.114], [9.757, 1.847, 0.381], [10.429, 5.032, 5.393], [2.157, 9.28, 8.068], [3.447, 6.087, 3.704], [8.452, 1.696, 5.976], [5.476, 4.56, 1.867], [9.16, 4.041, 8.248], [4.28, 5.518, 6.573], [4.494, 7.28, 8.718], [0.689, 2.483, 6.512], [5.841, 9.935, 1.49], [1.107, 3.627, 9.353], [3.414, 0.5, 5.899], [8.49, 9.886, 7.354], [2.431, 3.717, 4.364], [6.951, 8.788, 9.69], [8.298, 5.268, 2.966], [10.2, 9.937, 1.871], [10.602, 8.05, 6.199], [4.087, 9.078, 3.782], [10.213, 9.632, 9.773], [1.948, 1.292, 9.994]], "O": [[5.685, 9.754, 10.478], [8.139, 2.602, 7.492], [0.945, 8.126, 7.572], [5.699, 8.572, 4.366], [3.38, 6.575, 7.567], [5.279, 1.772, 9.362], [3.818, 3.965, 1.494], [9.651, 8.266, 2.191], [2.231, 6.9, 1.165], [0.477, 4.677, 1.28], [9.021, 3.318, 10.073], [2.97, 7.724, 3.989], [9.806, 4.641, 3.745], [10.535, 5.194, 9.414], [1.151, 9.694, 2.434], [0.602, 8.394, 10.352], [2.912, 0.759, 0.61], [6.088, 7.942, 8.282], [8.092, 1.168, 0.55], [5.802, 6.104, 5.769], [9.347, 0.156, 3.11], [3.518, 5.037, 5.104], [2.072, 5.143, 3.127], [7.743, 5.253, 8.821], [9.608, 2.741, 1.916], [1.723, 10.504, 9.203], [4.243, 9.385, 2.061], [0.074, 3.183, 7.964], [4.922, 5.902, 9.645], [3.352, 9.826, 6.969], [3.879, 2.663, 4.295], [1.112, 3.955, 5.584], [10.124, 1.824, 5.519], [4.923, 1.089, 6.531], [7.248, 9.022, 2.055], [7.794, 6.699, 3.919], [8.677, 8.774, 10.26], [9.855, 10.383, 8.257], [6.215, 4.226, 0.296], [7.366, 2.303, 4.779], [5.053, 6.026, 2.946], [3.282, 10.609, 4.244], [6.886, 7.253, 0.079], [8.731, 5.854, 1.297], [10.629, 9.17, 4.858], [0.226, 6.665, 5.173], [5.784, 0.85, 2.233], [0.657, 2.369, 10.547], [8.132, 10.669, 5.848], [4.879, 4.114, 7.4], [2.516, 2.541, 8.883], [7.159, 10.284, 8.464], [8.842, 8.211, 6.696], [9.242, 5.044, 6.675], [10.395, 0.098, 0.388], [1.426, 2.539, 3.282], [6.933, 4.134, 2.834], [2.3, 4.79, 10.1], [3.287, 8.447, 9.298], [1.868, 1.29, 6.057]], "Y": [[1.456, 6.73, 9.362], [8.242, 9.166, 4.108], [5.52, 2.924, 5.686], [3.706, 1.435, 2.476], [0.859, 7.516, 3.146], [4.923, 10.601, 8.457], [7.549, 6.468, 7.052], [0.675, 0.417, 4.298], [7.696, 1.878, 2.631], [7.36, 1.767, 9.417], [4.296, 3.726, 9.529], [2.518, 9.247, 0.596]]}}, "structure_relaxed_by_dft": {"cubic_cell_side_angstrom": 10.717, "positions_angstrom": {"Al": [[6.072, 6.868, 4.176], [2.286, 5.105, 1.202], [0.162, 3.626, 2.663], [8.277, 7.795, 1.079], [9.716, 4.746, 0.254], [6.599, 5.668, 10.103], [9.745, 1.843, 0.371], [10.424, 5.026, 5.386], [2.155, 9.27, 8.06], [3.443, 6.074, 3.701], [8.449, 1.705, 5.971], [5.475, 4.571, 1.859], [9.15, 4.041, 8.244], [4.28, 5.512, 6.567], [4.489, 7.269, 8.72], [0.696, 2.482, 6.516], [5.847, 9.925, 1.493], [1.097, 3.631, 9.347], [3.42, 0.504, 5.902], [8.472, 9.88, 7.344], [2.429, 3.7, 4.356], [6.948, 8.774, 9.687], [8.3, 5.269, 2.971], [10.2, 9.936, 1.866], [10.589, 8.045, 6.189], [4.089, 9.064, 3.801], [10.212, 9.632, 9.758], [1.941, 1.289, 9.982]], "O": [[5.669, 9.723, 10.478], [8.127, 2.6, 7.488], [0.938, 8.12, 7.562], [5.702, 8.567, 4.373], [3.376, 6.56, 7.57], [5.252, 1.765, 9.383], [3.817, 4.004, 1.462], [9.651, 8.268, 2.188], [2.238, 6.91, 1.179], [0.489, 4.678, 1.274], [9.013, 3.311, 10.054], [2.969, 7.712, 3.995], [9.802, 4.632, 3.743], [10.516, 5.189, 9.415], [1.157, 9.696, 2.434], [0.606, 8.396, 10.348], [2.908, 0.756, 0.603], [6.095, 7.909, 8.283], [8.084, 1.162, 0.543], [5.797, 6.099, 5.758], [9.346, 0.169, 3.101], [3.521, 5.017, 5.099], [2.072, 5.123, 3.125], [7.736, 5.246, 8.81], [9.59, 2.775, 1.888], [1.709, 10.498, 9.186], [4.244, 9.403, 2.082], [0.069, 3.188, 7.958], [4.906, 5.9, 9.67], [3.347, 9.821, 6.962], [3.873, 2.644, 4.28], [1.115, 3.953, 5.583], [10.122, 1.83, 5.521], [4.926, 1.099, 6.536], [7.248, 9.005, 2.057], [7.802, 6.701, 3.922], [8.676, 8.773, 10.253], [9.844, 10.377, 8.24], [6.229, 4.212, 0.294], [7.369, 2.321, 4.772], [5.051, 6.028, 2.944], [3.284, 10.592, 4.257], [6.895, 7.238, 0.08], [8.737, 5.851, 1.304], [10.619, 9.165, 4.848], [0.226, 6.66, 5.165], [5.796, 0.843, 2.24], [0.649, 2.367, 10.535], [8.123, 10.67, 5.839], [4.882, 4.112, 7.403], [2.503, 2.543, 8.871], [7.145, 10.268, 8.46], [8.831, 8.209, 6.681], [9.232, 5.037, 6.665], [10.389, 0.103, 0.381], [1.413, 2.531, 3.279], [6.927, 4.149, 2.831], [2.289, 4.795, 10.088], [3.286, 8.445, 9.288], [1.876, 1.299, 6.051]], "Y": [[1.446, 6.727, 9.353], [8.246, 9.164, 4.106], [5.52, 2.935, 5.676], [3.707, 1.376, 2.484], [0.858, 7.515, 3.146], [4.909, 10.594, 8.459], [7.543, 6.459, 7.041], [0.673, 0.423, 4.293], [7.695, 1.883, 2.629], [7.336, 1.781, 9.414], [4.282, 3.723, 9.538], [2.526, 9.227, 0.607]]}}, "run_times": ["melt and quench on the learned potential PET-MAD-S 1.6 (with VASP's single points, to correct its pressure), 5 runs (100 atoms): 6,288 to 6,610 s each on 4 vCPUs (AMD EPYC).", "r²SCAN+rVV10 relaxation in VASP, 6 runs (100 atoms): 213 to 367 s each on 16 vCPUs (Intel Xeon).", "r²SCAN response to a field in VASP, 4 runs (100 atoms): 639 to 1,488 s each on 16 vCPUs (AMD EPYC, Intel Xeon).", "r²SCAN+rVV10 force constants in VASP, 4 runs (100 atoms): 425 to 696 s each on 16 vCPUs (AMD EPYC).", "r²SCAN+rVV10 elastic constants in VASP, 6 runs (100 atoms): 572 to 1,170 s each on 16 vCPUs (AMD EPYC, Intel Xeon).", "HSE06 levels in VASP, 4 runs (100 atoms): 166 to 204 s each on 16 vCPUs (AMD EPYC, Intel Xeon).", "r²SCAN optical spectrum in VASP, 4 runs (100 atoms): 491 to 944 s each on 16 vCPUs (Intel Xeon).", "melt and quench on the learned potential PET-MAD-S 1.6 (100 atoms): 6,964 s on 4 vCPUs (AMD EPYC)."]}